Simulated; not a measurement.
{"formula": "Dy4GaSbS9", "space_group": "Aea2", "property": "the gap and the moments in a hybrid functional", "method": {"name": "a hybrid functional, starting from the crystal as relaxed in r²SCAN", "program": "dft", "settings": {"hybrid": "r2SCANh"}, "run_in": "r²SCANh", "as_run": ["The DFT code calculated the crystal as relaxed in r²SCAN, with no atom moved, in r²SCANh, which has 10% exact exchange at every range, with the rest of exchange and correlation from r²SCAN."], "in_general": "Bands and any moments are made self-consistent in the hybrid from the ground state's magnetic order, with atoms held and without spin–orbit coupling. The less a crystal screens, the more exact exchange it needs. In our tests against 125 nonmagnetic solids' measured gaps, HSE06 was mostly nearer where PBE0 gave under 5 eV, which averaged 0.5 too wide. PBE0 was nearer above. Beyond 6.5 eV both fell short. The DFT code gives the levels and the moments, and our own scripts find the band edges among them.", "caveats": ["The 4f electrons of Dy are held in the core, so these bands lack their levels, some of which may really lie inside a gap.", "Our PAW files hold the 4f electrons of Dy in the core, as those of a trivalent ion, so its 4f moments and levels are left out unless a method treats that shell by name."]}, "notes": ["The DFT code calculated the crystal as relaxed in r²SCAN, with no atom moved, in r²SCANh, which has 10% exact exchange at every range, with the rest of exchange and correlation from r²SCAN.", "The 4f electrons of Dy are held in the core, so these bands lack their levels, some of which may really lie inside a gap."], "structure": {"cell": {"a": 13.488, "b": 13.842, "c": 14.099}, "sites": [["Dy", "8b", 0.0995, 0.1716, 0], ["Dy", "8b", 0.1039, 0.1093, 0.4534], ["Dy", "8b", 0.1865, 0.1659, 0.719], ["Dy", "8b", 0.1883, 0.3902, 0.4919], ["Ga", "8b", 0.0903, 0.3947, 0.2272], ["Sb", "8b", 0.1141, 0.4204, 0.7634], ["S", "4a", 0, 0, 0.0081], ["S", "4a", 0, 0, 0.6341], ["S", "8b", 0.014, 0.1928, 0.8197], ["S", "8b", 0.0695, 0.254, 0.575], ["S", "8b", 0.0819, 0.0945, 0.257], ["S", "8b", 0.0996, 0.4093, 0.9366], ["S", "8b", 0.1886, 0.3005, 0.1322], ["S", "8b", 0.1968, 0.4866, 0.316], ["S", "8b", 0.2442, 0.2321, 0.3873], ["S", "8b", 0.2464, 0.0578, 0.0713]], "relaxed_in": "r²SCAN", "starting_structure": "a measured one from the Crystallography Open Database"}, "values": {"band_gap_by_r²SCANh_in_eV": 3.18}, "notes_on_the_results": {"notes": ["Band gap (r²SCANh): 3.18 eV, indirect, from a point near k = (0.35, 0.03, 0) to the zone-boundary point k = (0, 0, 1). The least direct gap is 3.23 eV, at a point near k = (0.28, 0.04, 0.06). r²SCAN's own gap is 2.61 eV, and its least direct gap is 2.66 eV. Here k is in the reciprocal axes of the conventional cell."]}, "run_times": {"this_calculation": ["r²SCANh single point with band energies (60 atoms, 4 k-points, bands at 6 k-points): 15 min on 32 vCPUs (AMD EPYC)."]}}